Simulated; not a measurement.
{"film": "amorphous In–Ga–Zn oxide (In:Ga:Zn = 1:3:2)", "defect": "one H in an oxygen vacancy", "method": "Plane-wave PAW DFT in VASP 6.6.1, with the potentials In_d, Ga_d_GW, Zn, O and H, at 450 eV, in a periodic amorphous cell of about 72 metal atoms, made self-consistent at the one k-point (¼, ¼, ¼). Each run begins with a rough one in PBEsol, which in a charged cell gives a BRMIX warning, as it starts from neutral atoms. Every run is a single point at a structure that r²SCAN relaxed in our DFT code, in a cell that a learned potential had quenched. A defect's structure is a minimum from a search about one site. It needn't be the lowest there, nor its charge the stable one. The cell has one defect for about 100 O, and a uniform background cancels any charge. Its O are matched to the perfect film's by the least movement, which also names any vacant site, and a distance from the defect is from the nearest of that site and its H. r²SCAN and LAK are meta-GGAs, and HSE06 is a screened hybrid. A hyperfine coupling, as ESR or ENDOR sees it, is between the cell's one unpaired electron and a nucleus, with the atoms at rest, scalar relativity and no spin–orbit coupling. It has an isotropic (Fermi contact) part and a dipolar one, and its principal values include both. The core's polarisation is included for O, and left out for the metals. The nuclear g-factors are 5.586 for ¹H, −0.758 for ¹⁷O, 1.231 for ¹¹⁵In, 1.344 for ⁶⁹Ga and 0.350 for ⁶⁷Zn, from PySCF's table. An atom's spin is that within its own sphere, so the atoms' spins add up to less than one, and H's small sphere holds only about 37% of a neutral H atom's. The spread is the share of the atoms over which the spin lies, by the participation ratio of their spins' sizes. The pattern's standard deviation is that in field of all the ESR lines together, resolved splittings included, from the couplings of all the cell's In, Ga and H, taken as those isotopes, over all directions, at a g of 2 and in a much greater field. It isn't one line's width, and where one nucleus gives most of it, ESR may see separate lines. In, Ga and Zn count as bonded to O within 2.65, 2.35 and 2.5 Å, and to H within 2.45, 2.2 and 2.25, and H to O within 1.3.", "film's_making": "The film is modelled by 8 cubic, periodic and stoichiometric cells of 168 atoms, with no surface and no hydrogen of their own. A learned potential cooled each from a melt, at 10 K/ps from 1,900 to 700 K, at no pressure. r²SCAN relaxed the cells to zero pressure, though a cube keeps a shear stress of about 1 GPa, and aged them: it put a vacancy (neutral, and +2) or a proton at each O, or a hydride beside each metal atom, relaxed, undid that and relaxed again, and kept any form that was over 0.04 eV lower with no O–O or metal–metal bond. A wider search can still find lower ones. A sputtered or ALD film isn't made so, and its structure may differ.", "known_errors": "Such a form is almost never the stable one, and many sites have none. Of about 2,100, 99% lay over the mean of the two neighbouring charges in HSE06, and a neutral H atom by 1.7 to 3.2 eV. In eight small radicals in r²SCAN, each element's largest principal values were on average within 3% of those of PySCF with all electrons. In another, whose spin lies in a p orbital of O, r²SCAN's isotropic part there was 50% too large, and HSE06's 4%. At a Zn with spin in its d shell, the core's term that is left out can exceed the isotropic coupling. In six defects' cells in r²SCAN, four k-points moved the largest isotropic coupling by at most 3%, though in three the gap closed, so a larger cell, which wasn't tried, might not hold the electron so. LAK's and HSE06's values are at r²SCAN's structure, and would differ at their own. No second code has repeated a film.", "lab_check": "Against the largest principal values at ten nuclei, of interstitial Zn in ZnSe, H in CaF₂, muonium in MgO and the radicals ZnH, GaO and InO, HSE06's median miss was 5%, with eight within 30%, which passes our bars of 15% and three quarters. r²SCAN's was 5%, and LAK's 6%. But the only Ga and In among them, in GaO and InO, were 46 and 68% too small in HSE06, 30 and 44% in r²SCAN, and 10 and 12% in LAK. We found no measured coupling of a vacancy, or in a film.", "series": "Hyperfine couplings: single H atoms in oxygen vacancies in amorphous In–Ga–Zn oxide (In:Ga:Zn = 1:3:2)", "cell": {"name": "cell 7, site 104, from a later search", "atoms_with_no_defect": "In12 Ga36 Zn24 O96", "side_Å": 12.93, "film's_density_g/cm³": 5.48}, "charge": "0", "hydrogen_is": "H on metal", "metals_about_the_vacant_site_in_the_perfect_film": "Ga2Zn", "atoms_within_4_Å_of_the_defect_or_described_below,_by_their_numbers_in_this_cell,_xyz_in_Å": "the vacant site: 0.12 -0.16 0.11; H 167: 0.00 0.00 0.00; Ga 37: 1.02 0.66 -1.10; Zn 56: -1.73 -0.52 0.91; O 76: -0.28 1.81 -1.96; O 137: 2.75 -0.58 -0.49; O 161: -2.69 0.47 -0.47; Ga 32: 2.41 -1.47 1.05; O 72: 1.05 -2.70 0.80; O 91: 2.01 -0.09 2.21; O 103: -1.51 0.63 2.49; O 166: 1.40 -0.24 -2.69; Ga 13: -1.96 2.00 -1.22; O 121: 2.35 1.87 -0.60; Ga 42: -0.93 2.31 1.96; O 128: -1.60 2.99 0.33; O 108: 0.82 2.70 2.17; O 116: -2.53 -2.15 1.43; Ga 43: 0.72 -3.77 -0.68; Zn 66: 2.51 1.86 2.19; Zn 53: 2.75 -1.52 -2.29; O 96: -1.08 -3.71 -0.78; In 11: 2.66 -1.12 3.85; In 3: 1.84 5.95 1.22; In 7: 5.43 -2.45 -0.43", "about_this_form": ["A wider search in r²SCAN has since found a lower form at this site and charge.", "In r²SCAN this form's highest filled level lies over the conduction edge or within 0.3 eV of it, so in a larger cell the band may take its electrons."], "electrons": "one more than O²⁻, OH⁻, H⁻ and H₂ need", "spin's_spread": {"r²SCAN": 0.039, "LAK": 0.037, "HSE06": 0.033}, "atom_with_the_most_spin_in_its_sphere": {"r²SCAN": "Ga 32", "LAK": "Ga 32", "HSE06": "Ga 32"}, "nuclei,_which_are_any_H_and_the_atoms_with_the_most_spin_or_contact_density": [{"nucleus": "¹H of atom 167", "neighbours_(and_how_many_O_each_metal_has)": "Ga at 1.64 Å (4 O), Zn at 2.02 Å (3 O); nearest O at 2.68 and 2.77 Å", "spin_in_s,_p_and_d": {"r²SCAN": "0.002 0.000 0.000", "LAK": "0.002 0.000 0.000", "HSE06": "0.001 0.000 0.000"}, "isotropic_coupling_MHz": {"r²SCAN": 7.5, "LAK": 6.9, "HSE06": 5.5}, "principal_values_MHz": {"r²SCAN": [6.6, 6.9, 9.2], "LAK": [5.9, 6.1, 8.6], "HSE06": [4.5, 4.7, 7.2]}}, {"nucleus": "⁶⁹Ga of atom 32", "neighbours": "O at 1.81, 1.85 and 1.85 Å; nearest metal In at 2.83 Å", "from_the_defect_Å": 2.79, "in_the_perfect_film": "O at 1.80, 1.83, 1.84 and 1.85 Å; nearest metal Ga at 2.85 Å", "moved_from_there_Å": 0.96, "spin_in_s,_p_and_d": {"r²SCAN": "0.095 0.091 0.008", "LAK": "0.102 0.095 0.007", "HSE06": "0.101 0.094 0.011"}, "isotropic_coupling_MHz": {"r²SCAN": 1873, "LAK": 2006, "HSE06": 1966}, "principal_values_MHz": {"r²SCAN": [1810, 1813, 1995], "LAK": [1937, 1940, 2143], "HSE06": [1899, 1903, 2095]}}, {"nucleus": "¹⁷O of atom 91", "neighbours_(and_how_many_O_each_metal_has)": "Ga at 1.85 Å (3 O), Zn at 2.01 Å (4 O), In at 2.05 Å (4 O)", "from_the_defect_Å": 2.82, "in_the_perfect_film": "Ga at 1.80 Å (4 O), In at 2.02 Å (4 O), Zn at 2.02 Å (4 O)", "moved_from_there_Å": 0.15, "spin_in_s,_p_and_d": {"r²SCAN": "0.008 0.105 0.000", "LAK": "0.008 0.108 0.000", "HSE06": "0.009 0.107 0.000"}, "isotropic_coupling_MHz": {"r²SCAN": -68, "LAK": -72, "HSE06": -69}, "principal_values_MHz": {"r²SCAN": [-46, -47, -111], "LAK": [-52, -52, -112], "HSE06": [-47, -48, -114]}}, {"nucleus": "¹⁷O of atom 72", "neighbours_(and_how_many_O_each_metal_has)": "Ga at 1.85 Å (4 O), Ga at 1.85 Å (3 O), Zn at 1.98 Å (4 O)", "from_the_defect_Å": 2.8, "in_the_perfect_film": "Ga at 1.83 Å (4 O), Ga at 1.85 Å (4 O), Zn at 1.96 Å (4 O)", "moved_from_there_Å": 0.23, "spin_in_s,_p_and_d": {"r²SCAN": "0.009 0.060 0.000", "LAK": "0.009 0.063 0.000", "HSE06": "0.009 0.059 0.000"}, "isotropic_coupling_MHz": {"r²SCAN": -79, "LAK": -81, "HSE06": -83}, "principal_values_MHz": {"r²SCAN": [-66, -67, -103], "LAK": [-69, -69, -105], "HSE06": [-70, -71, -108]}}, {"nucleus": "¹¹⁵In of atom 11", "neighbours": "O at 2.04, 2.05, 2.09 and 2.09 Å; nearest metal Ga at 2.83 Å", "from_the_defect_Å": 4.62, "in_the_perfect_film": "O at 2.02, 2.04, 2.05 and 2.08 Å; nearest metal Zn at 2.87 Å", "moved_from_there_Å": 0.11, "spin_in_s,_p_and_d": {"r²SCAN": "0.008 0.002 0.005", "LAK": "0.006 0.000 0.004", "HSE06": "0.009 0.002 0.005"}, "isotropic_coupling_MHz": {"r²SCAN": 248, "LAK": 174, "HSE06": 249}, "principal_values_MHz": {"r²SCAN": [235, 239, 271], "LAK": [159, 165, 200], "HSE06": [233, 239, 276]}}, {"nucleus": "¹¹⁵In of atom 3", "neighbours": "O at 2.06, 2.14, 2.24, 2.27, 2.34 and 2.46 Å; nearest metal Ga at 2.97 Å", "from_the_defect_Å": 6.35, "in_the_perfect_film": "O at 2.05, 2.14, 2.24, 2.25, 2.35 and 2.46 Å; nearest metal Ga at 2.96 Å", "moved_from_there_Å": 0.06, "spin_in_s,_p_and_d": {"r²SCAN": "0.002 0.001 0.000", "LAK": "0.002 0.000 0.000", "HSE06": "0.002 0.000 0.000"}, "isotropic_coupling_MHz": {"r²SCAN": 75.8, "LAK": 52.6, "HSE06": 52.6}, "principal_values_MHz": {"r²SCAN": [75.1, 75.1, 77.2], "LAK": [51.9, 51.9, 54.0], "HSE06": [51.9, 51.9, 54.1]}}, {"nucleus": "¹¹⁵In of atom 7", "neighbours": "O at 2.09, 2.14, 2.16, 2.17 and 2.26 Å; nearest metal Zn at 3.03 Å", "from_the_defect_Å": 5.8, "in_the_perfect_film": "O at 2.08, 2.13, 2.17, 2.21 and 2.21 Å; nearest metal Ga at 3.04 Å", "moved_from_there_Å": 0.13, "spin_in_s,_p_and_d": {"r²SCAN": "0.002 -0.001 0.000", "LAK": "0.002 -0.001 0.000", "HSE06": "0.002 -0.001 0.000"}, "isotropic_coupling_MHz": {"r²SCAN": 71.2, "LAK": 45.2, "HSE06": 54.7}, "principal_values_MHz": {"r²SCAN": [70.6, 71.3, 71.8], "LAK": [44.3, 45.3, 45.9], "HSE06": [54.1, 54.6, 55.5]}}], "ESR_pattern's_standard_deviation_mT": {"whole": {"r²SCAN": 80.1, "LAK": 82.6, "HSE06": 83.1}, "without_the_nucleus_that_adds_most": {"r²SCAN": 28.4, "LAK": 19.8, "HSE06": 27.1}}, "run_times": ["r²SCAN single point with spin, and hyperfine couplings, in VASP (168 atoms): 2,155 s on 16 vCPUs (Intel Xeon).", "LAK single point with spin, and hyperfine couplings, in VASP (168 atoms): 2,346 s on 16 vCPUs (AMD EPYC).", "HSE06 single point with spin, and hyperfine couplings, in VASP (168 atoms): 4,370 s on 32 vCPUs (AMD EPYC)."]}